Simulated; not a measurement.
{"fragment": "C2", "formula": "C2", "covered_by": "Si*, 12 in the cell, or 12.3 a nm²", "face": "CsCl-type RuSi(110)", "about": "Part of a network of reactions for the thermal atomic layer deposition of RuSi on itself. The slab was cut from the crystal at rev-vdW-DF2's lattice (a = 2.931 Å), and is 6.3 Å thick, with its lowest 50% of atoms held and Ru and Si outermost. In rev-vdW-DF2 it had the lowest surface energy of 8 endings of 5 low-index faces that aren't polar, each in its smallest cell, at chemical potentials midway between those of the film's equilibria with its two neighbouring solids. In rev-vdW-DF2's tests of this slab with Cl, CO and an adatom, a finer k-mesh than the energies' moved an energy of adsorption by up to 0.03 eV (1.5%), a wider cell (where the site was the same) by 0.02 eV (1.1%), and more held layers by 0.04 eV (2.2%), where the percentages are of those energies' mean size. The film is taken to be this form of the crystal, though it may grow in another, or be amorphous.", "method": "Plane-wave PAW DFT in our DFT code. rev-vdW-DF2 made the structures and vibrations, from starts that learned potentials proposed, and r²SCAN+rVV10, optB88-vdW and RPBE are single points on those structures. optB88-vdW is close kin to rev-vdW-DF2, so their agreement shows little. RPBE has no dispersion, so it binds large fragments too weakly, to the slab and to each other. A star marks what is adsorbed. Energies are electronic, with no zero-point energy unless they say so. PET-MAD ran with D3 dispersion. The slab is Ru32Si32, with its lowest 32 atoms held, in a cell of 0.97 nm² by 22.5 Å, with a dipole correction. Its k-mesh is 2×2 shifted for structures and 3×3 for energies, which are extrapolated from a Gaussian smearing of 0.2 eV. Each energy had a search for lower electronic states. rev-vdW-DF2's also tested for a magnet, and the other methods have spin only where it found one. In a bond or a structure the slab's atoms are marked (s) and the layer's (l), and z is from the slab's highest atom under the layer alone. Atoms count as bonded within 1.22 times the sum of their covalent radii plus 0.1 Å, and hollows of different stacking aren't told apart. Wavenumbers are with the slab held still, so by the reduced mass the stretch of a bond to one of its atoms is too low, by up to about half where that atom is much the lighter. The layer is held still too, so the stretch of a heavy atom's bond to one of its light atoms can be several times too low. The layer serves as the surface. Its atoms stay near their places in the lowest arrangement found in which all touch the slab, and none of the slab's moves by over about 1.8 Å. Each energy is taken against that layer alone. Whatever the equation names is added to the whole layer. Whether such a layer would form, or last at a process's temperature, isn't tested here.", "the_layer_alone_in_rev-vdW-DF2": {"copies_by_their_bonds": {"Si to 1 Ru and 1 Si": 8, "Si to 2 Ru and 1 Si": 3, "Si to 1 Ru": 1}, "contacts_of_bonding_length_between_copies": {"Si–Si": 17}}, "known_errors": ["Against 9 binding energies of H, O and small molecules on Ru, Rh and Ir, derived from measurements, the mean absolute error was 0.33 eV (29% of the mean size) in rev-vdW-DF2, 0.49 (43%) in r²SCAN+rVV10, 0.33 (29%) in optB88-vdW and 0.29 (25%) in RPBE. In rev-vdW-DF2, all of them were too strong. RPBE's error is mostly that of NH₃ and two alkanes, which it binds too weakly or not at all. In rev-vdW-DF2, 7 differences between them of over 0.2 eV (0.61 on average) were 25% off, and 100% had the right sign. So rev-vdW-DF2 missed our pass mark (0.2 eV and 25%, with differences under 50% off and 85% right in sign). Trends between faces are barely tested. No measured case had a halogen, a precursor or a large ligand, or was on Mo or a compound.", "No measured case had B, Si, P, a bare cluster or a C–C scission, and the error in an energy of formation grows with each atom.", "That check is of clean faces. Among spectators only two values were checked, water's binding among O on Ru and CO's barrier to burning among O on Rh (with 0.44 of a layer, against the measured 0.5), and the mean absolute error was 0.18 eV (20% of the mean size) in rev-vdW-DF2, 0.33 (37%) in r²SCAN+rVV10, 0.18 (21%) in optB88-vdW and 0.27 (30%) in RPBE. These are too few for a pass.", "A lower arrangement may exist. A fragment that is no step's reactant has seldom had such a start.", "Of 161 random states and tops on covered faces, a search twice as long from another seed found one lower by over 0.1 eV for 29 (18%), by 1.12 eV at most, and only a higher one for 25. It found one for 1 of the 2 that had none.", "In 14 random cases with no spin in the narrower cells, VASP's r²SCAN+rVV10 gave the saddles' heights over their two ends within 0.008 eV of this program's on average (1.0% of their mean size), and 0.04 eV at worst."], "search": "The learned potential PET-MAD relaxed 40 starts, and then 16 changes to the lowest. Another learned potential relaxed the lowest again, with more starts. DFT relaxed 5 of the proposed structures.", "reaction": "2 CH4(g) → C2* + 4 H2(g)", "its_energy_eV": {"covered": {"rev-vdW-DF2": 3.85, "r²SCAN+rVV10": 4.15, "optB88-vdW": 3.88, "RPBE": 4.42, "range": "0.57 eV, 14% of their mean size (0.30 eV without RPBE)", "signs": "agree"}, "clean": {"rev-vdW-DF2": 4.33, "r²SCAN+rVV10": 4.77, "optB88-vdW": 4.23, "RPBE": 4.92}}, "rise_from_the_clean_face_eV": {"rev-vdW-DF2": -0.47, "r²SCAN+rVV10": -0.62, "optB88-vdW": -0.35, "RPBE": -0.5, "range": "0.27 eV, 56% of their mean size (0.27 eV without RPBE)", "signs": "agree"}, "in_rev-vdW-DF2": {"bonded": "C to 2 Si (×2)", "bonded_on_the_clean_face": "C to 2 Ru and 1 Si (×2)", "bonds_to_the_slab_Å": {"C1–Si(l)": [1.89, 1.93], "C2–Si(l)": [1.9, 1.97]}, "own_bonds_Å": {"C1–C2": 1.37}, "bader_charge_e": -2.55, "bader_charges_e": {"C1": -1.32, "C2": -1.22}, "work_function_eV": {"the_layer_alone": 4.5, "with_it": 4.5}, "wavenumbers_cm-1": "355 393 498 518 679 1315", "structure_Å": "C1 0.00 0.00 2.85; C2 -1.32 -0.38 2.86; Si(l) 1.50 -1.02 2.33; Si(l) 0.01 1.84 2.28; Si(l) -2.48 0.93 1.94; Si(l) -2.34 -1.84 2.19"}, "doubts": ["Some of these results are doubtful; see the notes after them."], "notes_on_the_results": {"doubts": ["C2* moves distant atoms of the slab or the layer by up to 0.73 Å, so its energy may include a change of the face itself."]}, "run_times": ["a search for a fragment's layers with the learned potential PET-MAD (84 atoms): 1,604 s on 16 vCPUs (AMD EPYC).", "anneals by molecular dynamics, and relaxations with a learned potential, and not DFT (76 atoms): 107 s on one shared H100.", "relaxations with a learned potential, and not DFT, 2 runs (76 to 78 atoms): 1 to 7 s each on one shared H100.", "rev-vdW-DF2 relaxation of a slab in our DFT code, 10 runs (76 to 78 atoms): 33 to 188 s each on 16 vCPUs (AMD EPYC, Intel Xeon).", "rev-vdW-DF2 single point on a slab in our DFT code, with a search for lower electronic states, 4 runs (76 to 78 atoms): 46 to 196 s each on 16 vCPUs (AMD EPYC, Intel Xeon).", "a search for a fragment's poses with the learned potential PET-MAD (78 atoms): 263 s on 16 vCPUs (Intel Xeon).", "r²SCAN+rVV10 single point on a slab in our DFT code, with a search for lower electronic states, 2 runs (76 to 78 atoms): 85 to 168 s each on 16 vCPUs (AMD EPYC).", "optB88-vdW single point on a slab in our DFT code, with a search for lower electronic states, 2 runs (76 to 78 atoms): 40 to 91 s each on 16 vCPUs (AMD EPYC, Intel Xeon).", "RPBE single point on a slab in our DFT code, with a search for lower electronic states, 2 runs (76 to 78 atoms): 28 to 50 s each on 16 vCPUs (AMD EPYC, Intel Xeon).", "rev-vdW-DF2 force constants of an adsorbate by finite differences in our DFT code (78 atoms): 143 s on 16 vCPUs (AMD EPYC)."]}